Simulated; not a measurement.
{"formula": "MgFe3Ru3P4", "space_group": "P-6m2", "property": "orbital make-up of the electronic states", "method": {"name": "r²SCAN, with Löwdin's projections of the states", "program": "our DFT code", "known_error": "In our tests on 61 crystals, our DFT code and VASP agreed within 0.05 eV on a centre and 1 point on a share nine times in ten, but another choice of orbitals often changes a share by 10 to 60% of itself, and typically moves a centre by 0.1 eV, or by 0.3 for an early metal's d and 0.7 for a metal's p."}, "notes": ["Our DFT code projects the states on free atoms' orbitals, made orthogonal by Löwdin's method, and our own script averages over energy, so counts and shares are approximate.", "A shell's centre is the mean energy of the middle 80% of its filled states, over all its element's atoms, and its marks are the means around their 10% and 90% points. Its count includes its share of the bonds, so a formally empty shell has one too.", "Energies are from the Fermi level, and states are counted down to −12 eV, or −17 for P 3p. A shell may have gaps between its marks, so its centre is a mean and needn't be a level. Weight in a distant band can pull a mark far out, and the centre too.", "Densities of states are of both spins, and are converged to about 5%, except beside narrow peaks and in dips. Those at the Fermi level are averaged over about 0.1 eV, so beside a steep edge they take in its tail.", "The rest of the states lies in shells that aren't named, such as most elements' outer s, or in no orbital, as between the atoms. Most metals' empty p shells aren't projected on, so their neighbours' counts and shares take in part of that weight.", "The remaining notes are on the crystal's structure and ground state.", "r²SCAN puts the magnetic metals Cr, Fe and Co too low in energy beside many of their compounds, so one that has been made can seem unstable, most of all where that element is among its competing phases.", "r²SCAN can give a metal moments that are too large, or that the real one lacks, and can choose the wrong order."], "caution": "The crystal's structure or ground state is in some doubt; see the notes after the results.", "structure": {"cell": {"a": 6.88, "c": 3.451}, "sites": [["Mg", "1a", 0, 0, 0], ["Fe", "3k", 0.1976, 0.8024, 0.5], ["Ru", "3j", 0.5328, 0.4672, 0], ["P", "1c", "1/3", "2/3", 0], ["P", "3k", 0.8185, 0.1815, 0.5]], "relaxed_in": "r²SCAN", "starting_structure": "a calculated one from the Open Quantum Materials Database"}, "values": {"filled_shells": {"Fe 3d": {"electrons_per_atom": 6.9, "centre_eV": -2.48, "lower_mark_eV": -5.1, "upper_mark_eV": -0.6}, "Ru 4d": {"electrons_per_atom": 7.4, "centre_eV": -3.08, "lower_mark_eV": -6.3, "upper_mark_eV": -0.6}, "P 3p": {"electrons_per_atom": 3.7, "centre_eV": -5.23, "lower_mark_eV": -7.3, "upper_mark_eV": -2.0}}, "states_at_the_fermi_level_per_eV_per_atom": 0.53, "mean_states_per_eV_per_atom_in_ranges_from_the_fermi_level": {"−1.5 to 0 eV": 0.83, "−0.3 to 0 eV": 0.58, "0 to 0.3 eV": 0.54, "0 to 1.5 eV": 0.52}, "shares_at_the_fermi_level_percent": {"Fe 3d": 44, "Ru 4d": 36, "P 3p": 11, "the rest": 9}, "states_at_the_fermi_level_per_eV_per_atom_of_its_element": {"Fe 3d": 0.85, "Ru 4d": 0.71, "P 3p": 0.16}}, "ground_state": {"method": "r²SCAN", "program": "our DFT code", "energy_above_hull_meV_per_atom": 87, "magnetic_order": "antiferromagnetic"}, "notes_on_the_results": {"notes": ["Within 1.5 eV of the Fermi level the density of states, per eV and atom and averaged over about 0.1 eV, is highest (1.08) at −0.70 eV. Within 1.5 eV of the Fermi level it is lowest (0.23) at +1.45 eV.", "The remaining notes are on the crystal's structure and ground state.", "A non-collinear magnetic order, of which none was calculated, is likely to be lower.", "In its magnetic order, a distortion strains the crystal by up to 0.5% and shifts atoms by up to 0.02 Å, which is averaged out in the structure that is given."]}, "run_times": {"this_property": ["Our DFT code, r²SCAN single point with density of states (22 atoms, 150 k-points, 1,140-point k-mesh for the density of states, spin-polarised): 4.8 min on 16 vCPUs (Intel Xeon)."]}}